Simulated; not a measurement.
{"formula": "NaOCN", "space_group": "R3m", "property": "phonon spectrum", "method": {"name": "harmonic phonons by finite displacements in r²SCAN", "program": "Our DFT code for the forces and phonopy 4.13 for the interpolation, with our own scripts for the force constants and sums", "known_error": "In our tests of r²SCAN, 11 of 136 crystals with a measured structure had an imaginary mode, and in 7 crystals whose lowest mode was at 20i to 73i cm⁻¹, VASP's lay within 9 cm⁻¹ of it."}, "notes": ["The force constants are from frozen waves at 8 distinct wavevectors, on a superlattice that is at least 13 Å across.", "The LO–TO splitting is from Born charges and ε∞ found by perturbation theory in our DFT code with r²SCAN.", "The optical frequencies at Γ are without the shift of the longitudinal modes.", "The zone's boundary is listed only where a wave doubles the cell.", "The dispersion's lines are in the reciprocal axes of the conventional cell, and run from Γ up to the wave that doubles the primitive cell. A point with * is interpolated, which is least sure for the lowest branches, and can make a real mode imaginary. At ζ = 0 the longitudinal modes have their shift for that direction.", "A negative frequency is an imaginary one.", "Wavevectors q are in the reciprocal axes of the conventional cell.", "The remaining notes are on the crystal's structure and ground state.", "A real form can lie above another if it is made at high pressure or temperature. DFT can also misrank two forms, as r²SCAN puts rutile above anatase, and hcp Co above bcc.", "The gap in r²SCAN is typically 20 to 30% too narrow, by our tests."], "caution": "Some of these results are doubtful; see the notes after them.", "structure": {"cell": {"a": 3.581, "c": 15.058}, "sites": [["Na", "3a", 0, 0, 0], ["C", "3a", 0, 0, 0.4961], ["O", "3a", 0, 0, 0.577], ["N", "3a", 0, 0, 0.4176]], "relaxed_in": "r²SCAN", "starting_structure": "a calculated one from the Materials Project"}, "values": {"has_imaginary_modes": true, "most_imaginary_frequency_cm-1": -24, "most_imaginary_at": "q = (0, 0, 3/2)", "highest_frequency_cm-1": 2342, "optical_frequencies_at_gamma_cm-1": [123, 123, 212, 212, 227, 630, 630, 1287, 2270], "highest_longitudinal_frequency_at_gamma_cm-1": 2342, "frequencies_at_zone_boundary_cm-1": {"q = (0, 0, 3/2)": [-24, -24, 119, 119, 188, 215, 215, 254, 630, 630, 1293, 2342], "q = (0, 1/2, 1)": [90, 91, 128, 160, 181, 220, 227, 258, 634, 649, 1283, 2238], "q = (1/2, 0, 1/2)": [104, 118, 123, 157, 165, 222, 236, 255, 634, 649, 1282, 2231]}, "dispersion_cm-1": {"(ζ, 0, 0)": {"ζ = 0": [0, 0, 0, 123, 125, 212, 227, 277, 630, 642, 1287, 2270], "ζ = 3/8*": [83, 83, 128, 144, 183, 219, 220, 263, 633, 649, 1284, 2234], "ζ = 3/4": [69, 99, 120, 146, 164, 217, 218, 255, 632, 643, 1287, 2280], "ζ = 1*": [-17, -17, 119, 119, 154, 214, 214, 273, 630, 630, 1293, 2342], "ζ = 9/8*": [33, 61, 121, 124, 156, 214, 226, 258, 631, 634, 1291, 2320], "ζ = 3/2": [90, 91, 128, 160, 181, 220, 227, 258, 634, 649, 1283, 2238]}, "(ζ, ζ, 0)": {"ζ = 0": [0, 0, 0, 123, 125, 212, 227, 277, 630, 642, 1287, 2270], "ζ = 1/12*": [-13, 39, 67, 127, 146, 213, 222, 275, 631, 644, 1287, 2262], "ζ = 1/6*": [50, 82, 120, 140, 170, 208, 224, 267, 633, 647, 1285, 2243], "ζ = 1/4": [91, 114, 149, 159, 166, 214, 235, 250, 638, 647, 1282, 2229], "ζ = 1/3*": [113, 121, 146, 164, 180, 212, 236, 241, 643, 643, 1281, 2227], "ζ = 1/2": [90, 91, 128, 160, 181, 220, 227, 258, 634, 649, 1283, 2238]}, "(0, 0, ζ)": {"ζ = 0": [0, 0, 0, 123, 123, 212, 212, 308, 630, 630, 1295, 2342], "ζ = 3/8*": [3, 3, 64, 122, 122, 212, 212, 303, 630, 630, 1294, 2342], "ζ = 3/4*": [-10, -10, 120, 120, 122, 213, 213, 287, 630, 630, 1294, 2342], "ζ = 9/8*": [-20, -20, 119, 119, 167, 214, 214, 266, 630, 630, 1293, 2342], "ζ = 3/2": [-24, -24, 119, 119, 188, 215, 215, 254, 630, 630, 1293, 2342]}}, "density_of_states": {"bin_width_cm-1": 200, "percent_of_modes": [42, 25, 0, 17, 0, 0, 8, 0, 0, 0, 0, 8], "percent_imaginary": 0.1}, "mean_frequency_cm-1": null, "zero_point_energy_meV_per_atom": null, "vibrational_entropy_J_per_K_mol_atoms": null, "isochoric_heat_capacity_J_per_K_mol_atoms": null}, "ground_state": {"method": "r²SCAN", "program": "our DFT code", "energy_above_hull_meV_per_atom": 79, "magnetic_order": "none"}, "notes_on_the_results": {"notes": ["There are imaginary modes at 1 of the 8 wavevectors that were calculated. The lowest calculated mode is 24i cm⁻¹ at q = (0, 0, 3/2). It has 37% of its kinetic energy on Na, 36% on O and 28% on N, and moves the atoms mostly perpendicular to c. So the crystal would probably distort at 0 K, unless zero-point motion prevents it. Heat can make such a structure stable, which harmonic phonons can't show.", "The sums over the modes don't count as values, since they need every mode to be real. With every imaginary mode, which is 0.1% of all, taken as a real one of the same size, the sums over the zone give a mean frequency of 511 cm⁻¹, a zero-point energy of 95.1 meV per atom, and at 298 K an entropy of 23.3 and a heat capacity of 17.8 J/(K·mol of atoms). The lowest gap in the spectrum runs from 188 to 208 cm⁻¹.", "The remaining notes are on the crystal's structure and ground state.", "The crystal lies 79 meV per atom above another structure of this formula, one from our own calculations in space group R-3c."]}, "run_times": {"this_property": ["Our DFT code, r²SCAN single point, 57 runs: from 5 s (4 atoms, 256 k-points) to 18 s (16 atoms, 64 k-points) on 4 vCPUs (AMD EPYC), summing to 11 min.", "Our DFT code, r²SCAN DFPT permittivity and Born charges with their ground state (4 atoms, 196 k-points, further k-points of its own for the field's response): 5 s on 4 vCPUs (Intel Xeon 6975P-C).", "phonopy, phonon spectrum and thermal properties from given force constants (4 atoms): 2 s on 4 vCPUs (Intel Xeon).", "phonopy, phonon density of states from given force constants (4 atoms): 2 s on 4 vCPUs (Intel Xeon).", "phonopy, phonon dispersion from given force constants (4 atoms): 2 s on 4 vCPUs (Intel Xeon).", "Together these used 46 vCPU-minutes."]}}